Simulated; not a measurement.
{"formula": "AgBO2", "space_group": "Cc", "property": "surface energy and band edges", "of": {"face": "(1 0 0)", "terminations": ["half a plane of Ag, with O at 1.00 Å beneath it as cut", "half a plane of Ag, with O at 0.35 Å beneath it as cut"]}, "method": {"name": "r²SCAN on a slab", "program": "dft"}, "notes": ["The cut leaves half of one plane on each side, and a face that ends in a whole plane can have very different values.", "The cut breaks 3.7 Ag–O (2.10 to 2.12 Å) bonds per nm², besides 3.7 Ag–Ag (2.81 Å) and 1.8 Ag–O (2.82 Å) contacts, for the two new faces together.", "The slab's two sides differ, so its energy and stress are their means, and any pair of numbers is in the order of the terminations.", "The slab is bare and stoichiometric. A learned potential (PET-OMat) chose its cut.", "The remaining notes are on the crystal's structure and ground state.", "r²SCAN puts Cu's and Ag's filled d levels too high, so such a compound's gap is typically 0.8 to 1.5 eV too narrow, and can close."], "caution": "Some of these results are doubtful; see the notes after them.", "structure": {"cell": {"a": 4.263, "b": 12.31, "c": 4.413, "beta": 99.51}, "sites": [["Ag", "4a", 0, 0.2405, 0], ["B", "4a", 0.1445, 0.0493, 0.6115], ["O", "4a", 0.0832, 0.0366, 0.2938], ["O", "4a", 0.2612, 0.1445, 0.7315]], "relaxed_in": "r²SCAN", "starting_structure": "a calculated one from the Open Quantum Materials Database", "slab": {"atoms": 128, "thickness_A": 16.8, "surface_cell": {"a": 8.83, "b": 12.31, "gamma": 90.0}}}, "values": {"mean_surface_energy_J_per_m2": null, "ionisation_energy_eV": null, "electron_affinity_eV": null}, "ground_state": {"method": "r²SCAN", "program": "dft", "energy_above_hull_meV_per_atom": 63, "magnetic_order": "none"}, "notes_on_the_results": {"notes": ["As cut, the slab has an electric field inside, from a polar cut or from charge that passes between its sides, and it wasn't relaxed. Another termination of this face needn't have one. Such a field tilts a slab's levels, and makes its energy depend on its thickness. So its figures are unreliable, and none is given as a value.", "The remaining notes are on the crystal's structure and ground state.", "Another structure of this formula, one from the Materials Project in space group Pbcn, lies 63 meV per atom below the crystal."], "on_the_method": {"known_error": "None applies, since it gives no value."}}, "run_times": {"this_property": ["The learned potential PET-OMat, first guess at the structure, which DFT may not use (8 atoms): 12 s on 4 vCPUs (AMD EPYC).", "The learned potential PET-OMat, screening and relaxations of candidate slabs, 4 runs (at most 128 atoms): from 2.4 min (1 face) to 6.1 min (12 faces) on 16 vCPUs, summing to 15 min.", "r²SCAN single point, 10 runs (cell with vacuum): from 14 s (32 atoms, 25 k-points) to 2.6 min (48 atoms, 91 k-points) on 16 vCPUs (AMD EPYC), summing to 12 min.", "r²SCAN single point, 2 runs: 10 s (8 atoms, 135 k-points) and 18 s (24 atoms, 9 k-points, cell with vacuum) on 4 vCPUs (AMD EPYC).", "r²SCAN single point, 4 runs: from 22 s (8 atoms, 100 k-points) to 62 s (24 atoms, 25 k-points, cell with vacuum) on 4 vCPUs (Intel Xeon), summing to 2.3 min.", "r²SCAN single point (8 atoms, 2,093 k-points): 4 s on one H100 GPU.", "r²SCAN relaxation in a fixed cell (24 atoms, 16 k-points, cell with vacuum, 12 steps): 42 s on 4 vCPUs (AMD EPYC 9R45).", "r²SCAN relaxation in a fixed cell, 4 runs (cell with vacuum): from 28 s (32 atoms, 8 k-points, 8 steps) to 3.3 min (48 atoms, 45 k-points, 10 steps) on 16 vCPUs (AMD EPYC), summing to 5.9 min.", "r²SCAN single point with band energies (32 atoms, 25 k-points, bands at 56 k-points, cell with vacuum): 36 s on 16 vCPUs (AMD EPYC).", "r²SCAN single point with band energies, 2 runs (8 atoms, bands at 1 k-point): 7 s (60 k-points) and 9 s (80 k-points) on 4 vCPUs (AMD EPYC).", "HSE06 single point (8 atoms, 80 k-points): 10 s on 16 vCPUs (Intel Xeon).", "HSE06 single point, 2 runs (cell with vacuum): 26 s (24 atoms, 9 k-points) and 91 s (32 atoms, 15 k-points) on 16 vCPUs (AMD EPYC).", "Together these used 9.7 vCPU-hours and 4 s of an H100.", "These runs were for 5 cuts of its faces together."]}}